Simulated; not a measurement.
{"formula": "YPdSi", "space_group": "Pmmn", "property": "surface energy and work function", "of": {"face": "(0 2 1)", "termination": "Y4Pd2Si2, with Pd at 0.76 Å beneath it as cut"}, "method": {"name": "r²SCAN on a slab", "program": "dft", "known_error": "In our r²SCAN tests, work functions were 0.2 eV too low on average and up to 0.7 (37 faces of 16 crystals), and five elements' mean surface energies within 21% of measurement; compounds' are untested."}, "notes": ["The surface stress is rough: in our test on one face of a metal, it went from 0.8 to 1.9 N/m with the mesh and the thickness.", "The cut breaks 13.6 Y–Pd (2.90 to 3.19 Å), 13.6 Y–Si (2.98 to 3.20 Å), 9.1 Y–Y (3.53 to 3.72 Å) and 4.5 Pd–Si (2.52 to 2.59 Å) bonds per nm², for the two new faces together.", "The slab is bare and stoichiometric. A learned potential (PET-OMat) chose its cut and starting positions, from which r²SCAN relaxed it. A reconstruction may have been missed, and no other thickness was tried."], "structure": {"origin_choice": 2, "cell": {"a": 4.322, "b": 13.996, "c": 7.437}, "sites": [["Y", "2a", 0.25, 0.25, 0.1995], ["Y", "2b", 0.25, 0.75, 0.2081], ["Y", "4e", 0.25, 0.002, 0.2891], ["Pd", "4e", 0.25, 0.1419, 0.5762], ["Pd", "4e", 0.25, 0.5947, 0.9186], ["Si", "4e", 0.25, 0.1036, 0.9077], ["Si", "4e", 0.25, 0.6576, 0.5904]], "relaxed_in": "r²SCAN", "starting_structure": "a calculated one from the Materials Project", "slab": {"atoms": 72, "thickness_A": 15.3, "surface_cell": {"a": 4.32, "b": 20.42, "gamma": 90.0}}}, "values": {"surface_energy_J_per_m2": 1.23, "work_function_eV": 3.08, "tensile_surface_stress_averaged_over_directions_N_per_m": 1.3, "outer_atoms_move_out_from_slab_middle_A": {"Pd": {"least": -0.4, "greatest": -0.17}, "Si": -0.13, "Y": {"least": -0.1, "greatest": 0.02}}}, "ground_state": {"method": "r²SCAN", "program": "dft", "energy_above_hull_meV_per_atom": 0, "magnetic_order": "none"}, "run_times": {"this_property": ["The learned potential PET-OMat, first guess at the structure, which DFT may not use (24 atoms): 10 s on 4 vCPUs (AMD EPYC).", "The learned potential PET-OMat, screening and relaxations of candidate slabs, 4 runs: from 50 s (at most 112 atoms, 1 face) to 4.8 min (at most 112 atoms, 12 faces) on 16 vCPUs (AMD EPYC), summing to 9.2 min.", "r²SCAN relaxation in a fixed cell, 5 runs (cell with vacuum): from 27 s (24 atoms, 45 k-points, 5 steps) to 94 s (72 atoms, 18 k-points, 6 steps) on 16 vCPUs (AMD EPYC), summing to 4.5 min.", "r²SCAN single point, 8 runs: from 26 s (24 atoms, 104 k-points, cell with vacuum) to 82 s (72 atoms, 39 k-points, cell with vacuum) on 16 vCPUs (AMD EPYC), summing to 6.6 min.", "Together these used 5.4 vCPU-hours.", "These runs were for 5 cuts of its faces together."]}}